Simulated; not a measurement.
{"formula": "GdPS", "space_group": "Pnma", "property": "Bader charges", "method": {"name": "r²SCAN, with Bader's analysis of the density", "program": "our DFT code", "known_error": "In our tests on over 100 crystals, our DFT code's and VASP's mean charges of an element differed by 0.01 e in the median, and by about 0.3 e at most, in perchlorates, where our DFT code's match a calculation with all the electrons."}, "notes": ["A Bader charge is not an oxidation state: in a salt it's usually smaller, and in an alloy it also counts how the atoms share the space.", "Our own script averages the atoms' charges, and gives any maximum of the density on a bond between two like atoms of a non-metal or metalloid to those atoms.", "The remaining notes are on the crystal's structure and ground state.", "r²SCAN can choose the wrong magnetic order, or give one to a crystal that really has none."], "caution": "The crystal's structure or ground state is in some doubt; see the notes after the results.", "values": {"mean_charges_e": {"Gd": 1.85, "P": -0.56, "S": -1.29}, "mean_basin_volumes_Å3": {"Gd": 16.1, "P": 21.1, "S": 24.5}}, "structure": {"cell": {"a": 5.442, "b": 5.391, "c": 16.828}, "sites": [["Gd", "4c", 0.0133, 0.25, 0.1475], ["Gd", "4c", 0.4852, 0.25, 0.8621], ["P", "8d", 0.2011, 0.5408, 0.9971], ["S", "4c", 0.0096, 0.25, 0.317], ["S", "4c", 0.4865, 0.25, 0.6889]], "relaxed_in": "r²SCAN", "starting_structure": "a measured one from the Crystallography Open Database"}, "ground_state": {"method": "r²SCAN", "program": "our DFT code", "energy_above_hull_meV_per_atom": 0, "magnetic_order": "antiferromagnetic"}, "notes_on_the_results": {"notes": ["The remaining notes are on the crystal's structure and ground state.", "Learned potentials relaxed some other structures of this formula and put them higher, and DFT didn't calculate them, so one may still be lower.", "At its size, the gap in r²SCAN is typically 20 to 40% too narrow, by our tests, and can be under half the real one."]}, "run_times": {"this_property": ["Our DFT code, r²SCAN single point with Bader charges (48 atoms, 48 k-points, spin-polarised): 2.3 min on 16 vCPUs (AMD EPYC)."]}}